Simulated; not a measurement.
{"material": "amorphous SiO₂/largely crystalline HfO₂ with an oxide layer of 75% Li and 25% W", "family": "dipole layers between amorphous silica and largely crystalline hafnia", "design": {"dopant": "Li", "codopant": "W", "share": 25}, "added_cations_1e14_per_cm2": {"Li": 5.44, "W": 1.81}, "method": "Learned potentials made this structure. NEP89 quenched the two films, and PET-MAD relaxed them, and then, with every mass set to 25 u, melted the middle of the stack at 5000 K, held it at 3200 K for 4.5 ps, cooled it to 1400 K in 9 ps and then to 100 K, and relaxed it. r²SCAN at 500 eV (PAW, Γ point, dipole correction) then relaxed it for up to 12 steps, towards 0.12 eV/Å. Atoms tagged 0 stayed where the potentials put them, and those tagged 2 moved as one body. The undoped stacks' and crystalline oxides' values were calculated beforehand in the DFT code, with the same PAW files. A threshold shift is the vacuum step of a blank, which is the same stack with a layer of HfO₂, less this stack's.", "check_against_measurements": "This method missed its check: for six elements, differences between mean shifts were 0.32 V off, where 0.25 was allowed and predicting no change gives 0.44. That supports a large change's direction, and not its size. The other quantities are unchecked. No measured shift was compared for Li. No measured shift was compared for W.", "limits": "There is no silicon channel, gate metal or fixed charge, and the layer was put at the interface by hand. The potentials have no explicit long-range electrostatics. PET-MAD's energies favour large dipoles more than r²SCAN's do, so it probably exaggerates differences between layers. The slab's free faces can set its gap. The melt's height is fixed by an assumed volume for each oxide, which the added thickness mostly repeats.", "note": "This is one small glass. Its step scatters from glass to glass by 0.6 to 1.2 V, depending on the layer, so only the mean of many is a prediction. A state's shares are as the DFT code divides it among the atoms, and another division would give other shares.", "zero_of_the_shifts": "The blank only adds HfO₂ to HfO₂, which should shift nothing, yet its vacuum step lies 0.26 ± 0.05 V from that of the stack with no layer, for an unknown cause. So the zero of these shifts is unsure by about that much, and those from the blank were mostly more negative than the measured ones.", "threshold_shift_of_all_cells_V": {"mean": -0.741, "standard_error": 0.079, "cells": 127, "mean_from_the_stack_with_no_layer": -0.474}, "r2SCAN": {"vacuum_step_hafnia_less_silica_eV": -1.008, "slab_gap_eV": 3.694, "highest_filled_state_shares": {"Si": 0.0, "O": 0.96, "Hf": 0.04, "Li": 0.0, "W": 0.0}, "lowest_empty_state_shares": {"Si": 0.0, "O": 0.4, "Hf": 0.05, "Li": 0.01, "W": 0.54}, "threshold_shift_V": -0.924, "largest_force_left_eV_per_angstrom": 0.532, "dopants": {"Li": {"effective_coordination_number": 3.42, "oxygen_bond_angstrom": 1.973, "share_of_its_oxygens_on_Si": 0.29, "share_of_its_oxygens_on_Hf": 0.71}, "W": {"effective_coordination_number": 4.19, "oxygen_bond_angstrom": 1.818, "share_of_its_oxygens_on_Si": 0.11, "share_of_its_oxygens_on_Hf": 0.44}}, "Si_O_Si_bridges": 42, "oxygens_on_one_Si": 12, "O_O_bonds": 0}, "structure_from_the_learned_potentials": {"cell_angstrom": [10.5, 10.5, 28.0], "elements": "Si O O O O Si Si O O O Si O Si O O Si Si O Si Si O O O O O O O Si O O Si O O O O O O O Si O Si Si O O Si O Si O O O O Si O O O O Si O O O Si O O Si O O Si O O Si Si Si O Hf Hf O O O O O O O O Hf O Hf O O O O O Hf O Hf O Hf O O O O O Hf Hf O O Hf Hf O O O O O Hf Hf O O O O Hf Hf O O O O Hf Hf O O O O Hf Hf O O Hf Hf O Hf Hf O O O Hf O O O Li Li Li O W O O O Li Li O O O W Li", "tags": "00000101101101110010101010110010110000110110010101101101111000011010010022122212111111222121212112212111221211122211112212211211122222211221221111111111111111111", "positions_angstrom": [[2.89, 8.423, 5.695], [7.888, 6.806, 6.043], [8.286, 2.009, 7.022], [9.665, 8.575, 5.547], [4.387, 8.602, 5.12], [9.512, 0.197, 12.071], [6.776, 9.222, 8.577], [4.156, 3.433, 9.75], [0.021, 4.314, 12.997], [8.072, 8.752, 7.713], [8.388, 7.808, 11.771], [8.919, 7.391, 10.31], [1.938, 3.24, 6.762], [7.162, 10.361, 9.626], [9.143, 6.499, 15.558], [8.676, 5.845, 9.787], [1.843, 8.073, 8.236], [3.144, 2.26, 6.283], [6.019, 6.84, 10.459], [1.388, 6.0, 6.237], [6.157, 2.081, 10.451], [4.971, 0.527, 5.53], [8.704, 9.295, 12.178], [1.742, 9.541, 5.338], [9.754, 4.98, 10.584], [8.966, 5.626, 8.232], [7.079, 5.621, 10.192], [8.081, 6.735, 14.33], [0.643, 9.047, 7.695], [0.4, 2.81, 6.458], [0.477, 1.34, 10.005], [2.182, 4.626, 5.999], [4.465, 6.486, 10.721], [8.971, 6.866, 12.934], [7.006, 9.18, 5.285], [5.868, 2.868, 5.974], [1.496, 6.551, 7.768], [10.315, 5.756, 5.94], [3.144, 7.5, 11.159], [6.142, 7.933, 9.316], [8.16, 8.385, 6.118], [6.916, 0.768, 10.965], [8.307, 1.204, 11.651], [10.125, 0.452, 6.067], [8.85, 5.644, 6.608], [10.36, 2.547, 10.893], [0.329, 9.528, 6.157], [2.376, 8.09, 9.794], [4.987, 1.571, 8.034], [0.073, 0.019, 10.84], [10.496, 1.253, 17.353], [9.874, 1.693, 7.039], [2.095, 1.604, 10.001], [6.059, 10.467, 12.056], [2.157, 7.042, 5.26], [6.703, 7.63, 11.788], [5.26, 1.05, 15.745], [1.865, 4.083, 10.969], [3.905, 1.391, 16.575], [5.635, 9.435, 7.45], [4.702, 1.822, 6.441], [6.578, 3.609, 8.336], [3.113, 8.473, 7.312], [0.235, 4.021, 11.437], [7.0, 7.949, 14.383], [1.97, 3.516, 8.347], [2.563, 3.16, 9.789], [10.328, 1.296, 8.524], [8.047, 4.34, 6.144], [5.477, 2.688, 9.136], [7.188, 3.207, 6.866], [5.518, 9.542, 5.836], [3.467, 2.075, 21.052], [10.466, 0.604, 22.446], [5.516, 7.17, 17.464], [6.962, 2.074, 21.057], [5.212, 4.562, 22.822], [5.217, 7.003, 22.873], [10.428, 8.974, 16.938], [5.218, 9.811, 22.819], [1.627, 0.042, 15.391], [7.023, 3.416, 17.101], [0.172, 8.438, 14.286], [3.437, 9.481, 18.738], [5.551, 2.342, 14.816], [10.496, 4.279, 18.697], [10.463, 4.602, 20.865], [10.461, 7.326, 21.06], [10.472, 9.854, 20.861], [8.47, 0.628, 18.614], [1.719, 9.809, 22.816], [6.729, 10.112, 18.658], [3.464, 4.603, 20.867], [3.597, 2.14, 18.452], [10.464, 2.077, 21.059], [6.753, 4.512, 18.792], [3.376, 3.934, 17.112], [3.465, 7.324, 21.063], [8.712, 4.562, 22.821], [8.969, 8.641, 19.184], [6.969, 7.322, 21.054], [9.703, 4.273, 14.901], [5.531, 9.04, 13.209], [0.046, 6.172, 18.187], [1.719, 1.75, 22.869], [3.467, 0.604, 22.444], [6.386, 4.045, 15.341], [8.711, 7.006, 22.88], [5.224, 10.178, 14.812], [4.884, 0.545, 18.857], [5.192, 5.831, 18.828], [3.471, 9.848, 20.862], [6.965, 5.856, 22.449], [8.713, 3.192, 21.348], [1.284, 3.488, 15.18], [1.612, 8.709, 19.197], [1.986, 6.122, 15.683], [9.837, 3.765, 16.856], [6.964, 0.606, 22.448], [8.714, 8.442, 21.345], [5.132, 3.235, 19.241], [1.712, 4.558, 22.821], [8.719, 9.815, 22.813], [5.512, 5.697, 16.039], [8.617, 1.838, 16.879], [1.714, 8.44, 21.345], [8.828, 0.152, 15.622], [5.32, 8.57, 19.237], [3.737, 8.151, 17.232], [5.212, 1.755, 22.875], [5.214, 3.194, 21.347], [5.218, 8.44, 21.346], [1.708, 7.001, 22.875], [6.965, 9.852, 20.864], [10.46, 5.854, 22.451], [0.025, 10.181, 18.67], [1.776, 3.354, 19.152], [1.715, 3.192, 21.345], [3.462, 5.854, 22.452], [7.601, 6.142, 18.012], [8.713, 1.755, 22.874], [6.966, 4.6, 20.866], [9.079, 7.39, 17.613], [8.681, 3.552, 19.24], [2.159, 6.65, 12.052], [8.397, 2.865, 14.973], [1.811, 7.592, 16.985], [3.051, 5.021, 12.313], [3.616, 4.978, 19.076], [3.956, 8.572, 12.12], [2.705, 4.526, 15.527], [6.546, 0.763, 16.771], [2.189, 0.622, 18.52], [10.25, 0.497, 13.455], [0.821, 7.015, 13.239], [7.201, 9.621, 15.694], [7.058, 8.604, 17.261], [3.756, 4.486, 14.096], [7.63, 5.164, 14.17], [0.012, 9.964, 15.102], [1.701, 1.44, 16.527]]}, "structure_after_r2SCAN": {"cell_angstrom": [10.5, 10.5, 28.0], "elements": "Si O O O O Si Si O O O Si O Si O O Si Si O Si Si O O O O O O O Si O O Si O O O O O O O Si O Si Si O O Si O Si O O O O Si O O O O Si O O O Si O O Si O O Si O O Si Si Si O Hf Hf O O O O O O O O Hf O Hf O O O O O Hf O Hf O Hf O O O O O Hf Hf O O Hf Hf O O O O O Hf Hf O O O O Hf Hf O O O O Hf Hf O O O O Hf Hf O O Hf Hf O Hf Hf O O O Hf O O O Li Li Li O W O O O Li Li O O O W Li", "tags": "00000101101101110010101010110010110000110110010101101101111000011010010022122212111111222121212112212111221211122211112212211211122222211221221111111111111111111", "positions_angstrom": [[2.89, 8.423, 5.695], [7.888, 6.806, 6.043], [8.286, 2.009, 7.022], [9.665, 8.575, 5.547], [4.387, 8.602, 5.12], [9.501, 0.097, 12.071], [6.776, 9.222, 8.577], [4.158, 3.389, 9.761], [0.073, 4.284, 12.975], [8.072, 8.752, 7.713], [8.33, 7.731, 11.718], [8.91, 7.362, 10.262], [1.938, 3.24, 6.762], [7.154, 10.32, 9.659], [8.693, 5.892, 15.294], [8.662, 5.813, 9.783], [1.843, 8.073, 8.236], [3.144, 2.26, 6.283], [5.98, 6.804, 10.371], [1.388, 6.0, 6.237], [6.198, 2.064, 10.443], [4.971, 0.527, 5.53], [8.694, 9.193, 12.15], [1.742, 9.541, 5.338], [9.744, 4.935, 10.567], [8.966, 5.626, 8.232], [7.059, 5.59, 10.156], [7.697, 6.363, 14.032], [0.643, 9.047, 7.695], [0.4, 2.81, 6.458], [0.465, 1.302, 10.011], [2.182, 4.626, 5.999], [4.426, 6.445, 10.637], [8.766, 6.64, 12.793], [7.006, 9.18, 5.285], [5.868, 2.868, 5.974], [1.496, 6.551, 7.768], [10.315, 5.756, 5.94], [3.089, 7.422, 11.114], [6.126, 7.882, 9.219], [8.16, 8.385, 6.118], [6.906, 0.733, 10.997], [8.304, 1.13, 11.689], [10.125, 0.452, 6.067], [8.85, 5.644, 6.608], [10.348, 2.508, 10.899], [0.329, 9.528, 6.157], [2.327, 8.073, 9.786], [4.987, 1.571, 8.034], [0.052, -0.025, 10.822], [10.359, 0.593, 16.758], [9.874, 1.693, 7.039], [2.085, 1.564, 9.984], [6.004, 10.447, 12.056], [2.157, 7.042, 5.26], [6.644, 7.649, 11.661], [5.082, 0.794, 15.616], [1.864, 4.037, 10.946], [3.688, 1.157, 16.384], [5.635, 9.435, 7.45], [4.702, 1.822, 6.441], [6.578, 3.609, 8.336], [3.113, 8.473, 7.312], [0.243, 3.986, 11.407], [6.818, 7.734, 14.243], [1.97, 3.516, 8.347], [2.565, 3.115, 9.777], [10.328, 1.296, 8.524], [8.047, 4.34, 6.144], [5.492, 2.674, 9.144], [7.188, 3.207, 6.866], [5.518, 9.542, 5.836], [3.249, 1.676, 20.84], [10.248, 0.206, 22.233], [5.319, 6.763, 17.362], [6.744, 1.676, 20.844], [4.993, 4.163, 22.61], [4.999, 6.604, 22.661], [10.155, 8.546, 16.774], [5.0, 9.413, 22.606], [1.568, -0.494, 15.177], [6.946, 3.053, 16.848], [-0.134, 8.149, 14.229], [3.216, 9.05, 18.53], [5.416, 2.051, 14.662], [10.279, 3.934, 18.533], [10.245, 4.204, 20.653], [10.243, 6.927, 20.848], [10.254, 9.455, 20.649], [8.372, 0.271, 18.322], [1.501, 9.41, 22.604], [6.54, 9.77, 18.462], [3.246, 4.204, 20.654], [3.328, 1.748, 18.297], [10.246, 1.678, 20.847], [6.543, 4.082, 18.546], [3.122, 3.672, 17.006], [3.246, 6.925, 20.85], [8.494, 4.163, 22.608], [8.74, 8.253, 18.994], [6.751, 6.923, 20.842], [9.833, 4.061, 14.89], [5.453, 8.925, 13.09], [-0.196, 5.801, 17.903], [1.5, 1.352, 22.656], [3.249, 0.206, 22.231], [6.31, 3.768, 15.042], [8.492, 6.608, 22.668], [5.036, 9.906, 14.745], [4.625, 0.136, 18.614], [5.006, 5.443, 18.729], [3.252, 9.45, 20.649], [6.747, 5.457, 22.237], [8.495, 2.793, 21.135], [1.295, 2.84, 14.947], [1.38, 8.266, 18.971], [1.36, 5.476, 15.452], [9.86, 3.194, 16.72], [6.745, 0.208, 22.236], [8.496, 8.043, 21.132], [4.904, 2.824, 19.011], [1.494, 4.16, 22.609], [8.5, 9.416, 22.601], [5.443, 5.288, 16.005], [8.428, 1.427, 16.554], [1.496, 8.041, 21.132], [8.509, -0.13, 15.278], [5.126, 8.221, 19.029], [3.467, 7.613, 17.123], [4.994, 1.356, 22.663], [4.996, 2.795, 21.135], [4.999, 8.041, 21.134], [1.49, 6.602, 22.662], [6.747, 9.453, 20.652], [10.242, 5.456, 22.238], [-0.133, 9.777, 18.42], [1.523, 2.937, 18.968], [1.497, 2.794, 21.133], [3.244, 5.455, 22.24], [7.392, 5.785, 17.927], [8.494, 1.356, 22.662], [6.748, 4.201, 20.654], [8.784, 7.049, 17.418], [8.483, 3.195, 19.042], [2.126, 6.551, 12.01], [8.311, 2.903, 14.705], [1.417, 7.023, 17.105], [3.068, 4.954, 12.268], [3.457, 4.565, 18.87], [3.872, 8.52, 12.036], [2.502, 4.088, 15.362], [6.346, 0.479, 16.66], [1.927, 0.192, 18.342], [10.258, 0.336, 13.452], [0.743, 6.746, 13.249], [6.994, 9.264, 15.511], [6.862, 8.26, 17.085], [3.637, 4.261, 14.018], [6.854, 5.073, 13.587], [-0.138, 9.689, 15.04], [1.668, 1.098, 16.01]]}, "run_times": ["melt and quench of 2 cells with the learned potential PET-MAD, 64 runs (161 atoms): 2,930 to 5,419 s each on 4 vCPUs (AMD EPYC, Intel Xeon).", "r²SCAN relaxation, 127 runs (161 atoms): 95 to 744 s each on 16 vCPUs (AMD EPYC, Intel Xeon).", "HSE06 single point, 4 runs (161 atoms): 447 to 603 s each on 16 vCPUs (AMD EPYC, Intel Xeon)."]}